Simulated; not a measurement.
{"formula": "BaF3", "space_group": "R-3m", "property": "band gap and magnetic moments under pressure", "method": {"name": "r²SCAN, from cells of slightly less and more volume with the shape and atoms relaxed, at 0 K", "program": "dft", "known_error": "In our tests of r²SCAN on nine mostly stiff crystals without moments, the gap's dE/d ln V was on average 1.0 eV from the measured one and its dE/dP 7 meV per GPa, though a soft crystal's error per GPa can be many times that, and those tests say nothing of a magnet's slopes."}, "notes": ["The remaining notes are on the crystal's structure and ground state.", "Where the moments lie on non-metals, the gap in r²SCAN can be far narrower than a hybrid functional's.", "r²SCAN can choose the wrong magnetic order, or give one to a crystal that really has none."], "caution": "The crystal's structure or ground state is in some doubt; see the notes after the results.", "structure": {"cell": {"a": 4.618, "c": 9.786}, "sites": [["Ba", "3a", 0, 0, 0], ["F", "3b", 0, 0, 0.5], ["F", "6c", 0, 0, 0.2732]], "relaxed_in": "r²SCAN", "starting_structure": "a calculated one from the Materials Project"}, "values": {"gap_slope_with_pressure_meV_per_GPa": 15.4, "gap_slope_with_log_volume_eV": -1.07, "least_direct_gap_slope_with_log_volume_eV": -1.06, "log_moment_slope_with_log_volume": 0.07, "hydrostatic_bulk_modulus_GPa": 69.3}, "ground_state": {"method": "r²SCAN", "program": "dft", "energy_above_hull_meV_per_atom": 13, "band_gap_eV": 1.69, "magnetic_order": "antiferromagnetic", "kind_of_order_is_decided_in_this_method": false}, "notes_on_the_results": {"notes": ["With 2% less and more volume (steps of 0.02 in ln V), and the shape and atoms relaxed, in the same magnetic order, the pressure changes by +1.45 and −1.32 GPa, which is a bulk modulus of 69.3 GPa. Each 1% of volume changes a by 0.34% and c by 0.31%.", "The r²SCAN gap changes by +21 meV when squeezed and by −21 meV when stretched, so dE/d ln V is −1.07 eV and dE/dP is 15.4 meV per GPa.", "The least direct gap changes by +21 meV when squeezed and by −21 meV when stretched, so its dE/d ln V is −1.06 eV and its dE/dP is 15.2 meV per GPa.", "The integral of the spin density's size, which is 0.27 μB per atom, changes by −0.15% when squeezed and by +0.14% when stretched, so d ln m/d ln V is 0.07.", "The remaining notes are on the crystal's structure and ground state.", "The crystal's relaxation began in space group I4/mmm with 4 atoms in the primitive cell, and didn't keep that symmetry.", "The magnetic order is undecided, since the lowest states are too close to rank with confidence.", "The gap depends on the order: in r²SCAN and on the same k-points, another state, with a net moment of 1.0 μB per formula unit, has a gap that is 0.25 eV narrower."]}, "run_times": {"this_property": ["r²SCAN relaxation in a fixed cell, 7 runs (8 atoms, 324 k-points, spin-polarised): from 12 s (1 step) to 18 s (3 steps) on 16 vCPUs (Intel Xeon), summing to 93 s.", "r²SCAN single point with band energies, 3 runs (8 atoms, 324 k-points, spin-polarised): from 13 s to 19 s (both of those: bands at 83 k-points) on 16 vCPUs (Intel Xeon), summing to 50 s.", "Together these used 38 vCPU-minutes."]}}